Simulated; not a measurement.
{"formula": "CrB", "space_group": "I4_1/amd", "property": "electron–phonon coupling and superconductivity", "method": {"name": "An attempt at harmonic phonons and their coupling to the electrons by linear response in r²SCAN, without spin–orbit coupling, and then at the isotropic Eliashberg equations, with an assumed μ* of 0.13, the conventional value (arXiv:cond-mat/9604124), which we take at the phonons' root mean square energy", "program": "dft", "known_error": "In our tests on 39 superconductors it gave 0.3 to 5.5 times the measured transition temperature, and typically 1.3 times, on 20 its λ was typically 1.5 times the value inferred from experiment, and a few metals that hardly superconduct, or don't, got transitions of up to 12 K."}, "caution": "Some of these results are doubtful; see the notes after them.", "values": {"electron_phonon_coupling_lambda": null, "superconducting_temperature_K": null}, "structure": {"origin_choice": 2, "cell": {"a": 2.907, "c": 15.594}, "sites": [["Cr", "8e", 0, 0.25, 0.0724], ["B", "8e", 0, 0.25, 0.2174]], "relaxed_in": "r²SCAN", "starting_structure": "a calculated one from the Materials Project"}, "ground_state": {"method": "r²SCAN", "program": "dft", "energy_above_hull_meV_per_atom": 0, "magnetic_order": "antiferromagnetic", "kind_of_order_is_decided_in_this_method": false}, "notes_on_the_results": {"notes": ["No value is given. The ground state has moments, which a run in PBEsol didn't keep, and this calculation is of the crystal without them.", "The run's numbers follow all the same. They may be far off.", "The DFT code relaxed the crystal again in r²SCAN, where its volume is 0.4% smaller. Linear response gave its harmonic phonons and their coupling to the electrons, on a mesh that stands for a supercell 13 Å wide. The electrons' smearing of 0.4 eV, with which the phonons were calculated, can hide a weak charge-density wave. For the sums over the Fermi surface, the phonons and their coupling were interpolated onto a much denser mesh.", "Coupling: λ = 0.31, with 0.47 states per eV per atom at r²SCAN's Fermi level. The phonons that couple have a logarithmic mean of 39.7 meV and a root mean square of 46.3 meV, so λ⟨ω²⟩ = 668 meV². That product goes inversely as the mass of the atoms that move, so it weighs light atoms most, and compares the strength of scattering only between crystals of like masses. The highest phonon is 106.8 meV.", "Phonons under 37.4 meV give half of λ. By wavevector, the 45% of the zone that couples most strongly gives half. The three lowest of the 24 branches give 25%. By the atoms that move, Cr gives 0.25 and B gives 0.06.", "Transition: the isotropic Eliashberg equations give none down to 0.1 K with an assumed repulsion of μ* = 0.13, and 0.29 K with 0.10.", "The coupling makes the electrons 1 + λ = 1.31 times as heavy, and with that their heat capacity over the temperature is γ = 2.93 mJ/(mol K²) per formula unit. The bands alone give a plasma energy of E = 4.6 eV and a Fermi speed of v = 0.37 × 10⁶ m/s, in the mean over directions. With no isotropic transition, no gap, penetration depth or coherence length is given.", "With an eighth of the points on the mesh for the Fermi surface, λ comes out within 1%. The full mesh's density of states is within 3% of the converged one. The phonons' own mesh wasn't refined. The phonons were calculated directly at none of the wavevectors that would double the primitive cell, so an instability there could be missed.", "The remaining notes are on the crystal's structure and ground state.", "The magnetic order is undecided, since the lowest states are too close to rank with confidence. DFT often gives a metal weak moments that the real one lacks, so this one's may not be real."]}, "run_times": {"this_property": ["r²SCAN single point, 2 runs (8 atoms): 5 s (128 k-points) and 11 s (1,600 k-points) on 4 vCPUs (AMD EPYC).", "r²SCAN relaxation (8 atoms, 675 k-points, 6 steps): 13 s on 4 vCPUs (AMD EPYC).", "r²SCAN DFPT electron–phonon coupling with its ground state, Boltzmann resistivity and Eliashberg equations (8 atoms, 675 k-points, 25-point q-mesh, 12,800-point fine k- and q-mesh): 86 min on 60 vCPUs (Intel Xeon).", "Together these used 86 vCPU-hours."]}}